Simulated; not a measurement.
{"title": "H• breaking the last Ge–Ge back bond of (*Ge)GeH₃, on Ge(111), with one H on each top Ge atom", "sort": "a radical's attack on the last back bond", "process": "chemical etching, by neutral molecules or atoms in a vacuum, with no ions, light or solvent", "equation": "(*Ge)GeH₃ + H(g) → *Ge• + GeH₄(g)", "notation": "A star marks an atom that is bound to the rest of the solid, a dot a dangling bond, and (g) one molecule or atom in the gas.", "surface": "Ge(111), with one H on each top Ge atom. In place of one H, a further Ge atom with H, H and H was bound to the surface.", "molecules": ["H, hydrogen atom"], "series": [{"series": "A radical breaks one of a surface atom's bonds (the etchant: H; the surface: Ge(111), with one H on each top Ge atom; the site: 1; the bond: to *Ge (a back bond); the atom's bonds to the solid: 1; the atom that the radical attacks: the reacting one; the added atom: Ge)", "what_changes": "the atom's end groups", "here": "H₃"}], "method": {"slab": "The slab was cut from the bulk crystal, with 3 bilayers and an H-capped back. The lowest bilayer and its H are held. For this record DFT relaxed all but the 27 held atoms of the slab's 75 (Ge₅₅H₂₀), in a periodic cell of 12.00 by 12.00 Å at 120° (1.25 nm²) that is 27.5 Å high.", "dft": "Plane-wave PAW DFT, with a cutoff of 510 eV (around which the plane waves fade out), a 2×2 mesh of k-points shifted from Γ by 0.5 and 0.5 of a step, Gaussian smearing of 0.01 eV and a dipole correction. Each gas is one molecule in a box, at the same cutoff. Structures were converged on r²SCAN+rVV10's own forces, to 0.03 eV/Å unless a doubt says otherwise, by our optimiser, in which a learned potential only chooses the next point. Each energy is then a single point with a search for lower electronic states, magnetic ones included. The values in HSE06-D3(BJ), rev-vdW-DF2 and RPBE are such single points on r²SCAN+rVV10's structures, and not those methods' own minima or saddles. RPBE has no dispersion term, so can put a state that dispersion binds, as it does a large adsorbed molecule, far too high.", "search": "Paths were searched with the potential PET-MAD (PET-MAD-S 1.6, learned from r²SCAN without spin), with D3(BJ) added. From 1 choice of reacting atoms it relaxed 80 poses with the bonds half made, tried to climb from 2 of them to saddles, and drove the bonds from 10 other starts, and found 10 paths, repeats included. One of the lowest paths was then tried in DFT. A lower path, or another reaction altogether, may exist. Any barrier between the gas and the path's start wasn't searched for in DFT. Beside those counts, a second search from 22 new starts, with another learned potential, offered DFT one further path. Paths that begin after some other reaction were refused. The lowest product was also sought by a second search, from new starts.", "clusters": "A value “on a cluster” is the slab's in HSE06-D3(BJ), plus the named method's less HSE06-D3(BJ)'s on H13Ge5, which is cut from each structure around the reacting atoms, with H on its 9 cut bonds. A gas is its own cluster. Those runs are the DFT code's, all-electron and scalar-relativistic, with the functionals in x2c-TZVPPall with added diffuse functions, and with no counterpoise correction. CCSD(T) is on restricted Hartree–Fock orbitals, with a frozen core and frozen natural orbitals, in x2c-TZVPPall, and MP2 adds the step to x2c-QZVPPall with diffuse functions, without extrapolating. Whatever the cluster leaves out, such as most of a molecule's binding by dispersion, stays the hybrid's. As a test of the cut, the change from r²SCAN+rVV10 to HSE06-D3(BJ) in the reaction energy differs by 0.08 eV between cluster and slab, or 8% of that value.", "zero_point_terms": "They are harmonic, from the vibrations of 9 atoms at and around the reacting bonds, with all the others held.", "warnings": "The optimiser's points go through the program's interface for dynamics, which can warn of a trajectory's energy whenever the search jumps to an unrelated structure. A real change of electronic state at a given structure shows against its single point, and is then listed as a doubt."}, "known_errors": ["For five abstractions of H from silanes and germane by H or Br atoms in the gas, whose measured activation energies are 0.03 to 0.22 eV, r²SCAN+rVV10 and HSE06-D3(BJ) gave no barrier, and CCSD(T) on r²SCAN+rVV10's paths was 67% too low, so all missed our mark. The highest step of one atom's removal didn't predict the measured activation energies of eight whole etches of Si and SiO₂, and missed our mark. Three of those, all by halogens or their atoms, had a stage for which no path to a stable product was found, and the other five were off by 0.8 eV on average (about 80%).", "In a random 44 steps with a whole barrier, a harder search from another seed moved that by a mean 0.04 eV (3%), and lowered no highest saddle by over 0.05 eV, but in two it found only a barrier 0.3 or 0.5 eV (5 or 48%) higher. Of eight with a partial or stray path, it lowered one by 1.05 eV (75% of those barriers' mean). Of 11 with no barrier, it gave a saddle in one. ", "Energies are electronic ones, extrapolated to no smearing, with no zero-point, thermal or entropy terms and no spin–orbit coupling. They hold for this slab and coverage, and the slab's size wasn't varied for this case."], "doubts": ["Semilocal DFT spreads an unpaired electron too widely, which usually lowers a radical's barriers, and can remove them."], "reacting_bonds": {"mechanism_searched": "The radical binds to the reacting Ge atom, and the bond parts. An attack on the bond's other atom is another step.", "site_and_mechanism": "directly", "bonds_to_form": ["Ge72–H76"], "bonds_to_break": ["Ge72–Ge46"]}, "outcome": "No barrier was found along this path. DFT followed it downhill to the reacted state. It starts 0.03 eV below the reactants apart, with the gas's nearest atom 3.1 Å from one of the surface's. The step's largest rise is from the path's end to the products apart.", "values": [{"quantity": "barrier from the path's start to its end", "definition": "No saddle was found, in r²SCAN+rVV10. The other methods didn't test that.", "eV": {"r²SCAN+rVV10": 0.0}}, {"quantity": "largest rise", "definition": "Each method's own largest rise from one state to a later one, between the reactants and the products, among the states that it calculated. In r²SCAN+rVV10 it's from the path's end to the products apart.", "eV": {"r²SCAN+rVV10": 0.17, "CCSD(T) on a cluster": 0.23, "HSE06-D3(BJ)": 0.28, "rev-vdW-DF2": 0.17, "RPBE": 0.0, "ωB97M-V on a cluster": 0.24}, "agreement": "The slab's 3 methods with dispersion span 0.11 eV, or 65% of r²SCAN+rVV10's value.", "zero_point_term_to_add_eV": {"r²SCAN+rVV10": -0.02}}, {"quantity": "reaction energy", "definition": "The energy of the products apart less that of the reactants apart. It's negative where the step releases energy. The surface after was relaxed from this path's end, and may not be in its lowest form.", "eV": {"r²SCAN+rVV10": -1.04, "CCSD(T) on a cluster": -0.91, "HSE06-D3(BJ)": -0.83, "rev-vdW-DF2": -1.2, "RPBE": -1.41, "ωB97M-V on a cluster": -0.97}, "agreement": "The slab's 3 methods with dispersion agree on the sign, and span 0.37 eV, or 36% of r²SCAN+rVV10's value. RPBE, without dispersion, has the same sign as r²SCAN+rVV10.", "zero_point_term_to_add_eV": {"r²SCAN+rVV10": 0.17}}, {"quantity": "reaction energy before anything leaves", "definition": "The energy of the path's end less that of the reactants apart.", "eV": {"r²SCAN+rVV10": -1.21, "CCSD(T) on a cluster": -1.14, "HSE06-D3(BJ)": -1.11, "rev-vdW-DF2": -1.37, "RPBE": -1.32, "ωB97M-V on a cluster": -1.21}, "agreement": "The slab's 3 methods with dispersion agree on the sign, and span 0.26 eV, or 21% of r²SCAN+rVV10's value. RPBE, without dispersion, has the same sign as r²SCAN+rVV10.", "zero_point_term_to_add_eV": {"r²SCAN+rVV10": 0.19}}, {"quantity": "desorption energy of what leaves", "definition": "The energy of the products apart less that of the path's end. It includes the surface's relaxation afterwards, and no barrier to it was searched for.", "eV": {"r²SCAN+rVV10": 0.17, "CCSD(T) on a cluster": 0.23, "HSE06-D3(BJ)": 0.28, "rev-vdW-DF2": 0.17, "RPBE": -0.08, "ωB97M-V on a cluster": 0.24}, "agreement": "The slab's 3 methods with dispersion agree on the sign, and span 0.11 eV, or 65% of r²SCAN+rVV10's value. RPBE, without dispersion, has the opposite sign to r²SCAN+rVV10.", "zero_point_term_to_add_eV": {"r²SCAN+rVV10": -0.02}}], "notes": ["A separate search over sites and conformers found no product of this equation alone that lies more than 0.05 eV below this path's."], "states": {"about": "All of these are r²SCAN+rVV10's, unless a key names another method. An atom's number is its place in the cell, and a bonded neighbour is any atom within about 1.3 times the sum of the covalent radii, which at a saddle can be a mere contact. Energies count from the surface before the step, with any arriving gas far away. Stiff vibrations are the harmonic ones above 1300 cm⁻¹, of the atoms around the reacting bonds alone. Bader's charges are left out where their basins were doubtful, and on a slab with covalent bonds between like atoms, where their signs can mislead. Löwdin's are on another scale, and are too positive by the electrons that their orbitals miss, as their mean shows. Atoms' moments are Hirshfeld's. A slab's gap and edges are those of the whole thin slab at its k-points, surface states and underside included, so they aren't the material's own. Those points omit Γ, so they can overstate even the slab's gap, and serve only to compare states. Where a molecule has no bound empty level, its LUMO is a state of its box. The dipole is the whole cell's, and is positive where its positive end is on top.", "in_order": [{"state": "the surface before the step", "is": "a minimum", "lengths_Å": {"Ge72–Ge46": 2.42}, "stiff_vibrations_per_cm": [2121, 2137, 2137], "bonded_neighbours_Å": {"Ge46": "Ge72 2.42, Ge40 2.44, Ge39 2.44, Ge37 2.44", "Ge72": "H75 1.53, H73 1.53, H74 1.53, Ge46 2.42"}, "loewdin_charges_e": {"Ge46": 0.01, "Ge72": 0.26, "mean of all atoms": 0.03}, "gap_eV": {"r²SCAN+rVV10": 1.48, "HSE06-D3(BJ)": 1.82}, "band_edges_from_the_vacuum_eV": {"r²SCAN+rVV10": {"highest_filled": -4.67, "lowest_empty": -3.19}, "HSE06-D3(BJ)": {"highest_filled": -4.85, "lowest_empty": -3.02}}, "dipole_e_Å": 0.02}, {"state": "the arriving gas", "is": "an atom of H", "bonded_neighbours_Å": {"H76": "none"}, "loewdin_charges_e": {"H76": 0.0, "mean of all atoms": 0.0}, "moments_muB": {"molecule": 1.0, "H76": 1.0}}, {"state": "the path's start", "is": "no minimum, but the point from which DFT's free relaxation began, as the potential's search placed it", "energy_eV": -0.03, "lengths_Å": {"Ge72–H76": 3.41, "Ge72–Ge46": 2.42}}, {"state": "the path's end", "is": "a minimum", "energy_eV": -1.21, "lengths_Å": {"Ge72–H76": 1.52, "Ge72–Ge46": 3.61}, "stiff_vibrations_per_cm": [2140, 2155, 2158, 2158], "bonded_neighbours_Å": {"Ge46": "Ge40 2.43, Ge39 2.43, Ge37 2.44", "Ge72": "H73 1.52, H75 1.52, H74 1.52, H76 1.52", "H76": "Ge72 1.52"}, "loewdin_charges_e": {"Ge46": 0.02, "Ge72": 0.36, "H76": -0.04, "mean of all atoms": 0.03}, "moments_muB": {"cell": 1.0, "Ge46": 0.49}, "gap_eV": {"r²SCAN+rVV10": 0.64, "HSE06-D3(BJ)": 0.97}, "dipole_e_Å": 0.01}, {"state": "the surface after the step", "is": "a minimum", "bonded_neighbours_Å": {"Ge46": "Ge39 2.44, Ge40 2.44, Ge37 2.44"}, "loewdin_charges_e": {"Ge46": 0.02, "mean of all atoms": 0.03}, "moments_muB": {"cell": 1.0, "Ge46": 0.55}, "gap_eV": {"r²SCAN+rVV10": 0.58, "HSE06-D3(BJ)": 0.92}, "band_edges_from_the_vacuum_eV": {"r²SCAN+rVV10": {"highest_filled": -4.7, "lowest_empty": -4.13}, "HSE06-D3(BJ)": {"highest_filled": -4.86, "lowest_empty": -3.94}}, "dipole_e_Å": -0.01}, {"state": "the leaving gas", "is": "a molecule of GeH₄", "lengths_Å": {"Ge72–H76": 1.52}, "stiff_vibrations_per_cm": [2167, 2174, 2175, 2176], "bonded_neighbours_Å": {"Ge72": "H74 1.52, H75 1.52, H76 1.52, H73 1.52", "H76": "Ge72 1.52"}, "loewdin_charges_e": {"Ge72": 0.39, "H76": -0.04, "mean of all atoms": 0.04}, "homo_lumo_gap_eV": {"r²SCAN+rVV10": 8.47, "HSE06-D3(BJ)": 8.62}}]}, "structures": {"about": "Positions in Å of the reacting groups and the atoms that hold them, with the vacuum along +z. The minima and saddles are r²SCAN+rVV10's. The slab is periodic in its plane, so two bonded atoms may be printed a cell apart.", "the path's start": "Ge37 2.01 8.08 14.05; Ge39 4.00 4.62 14.05; Ge40 6.00 8.08 14.05; Ge46 4.01 6.92 14.87; Ge72 3.99 6.93 17.29; H73 5.31 6.37 17.83; H74 3.82 8.36 17.80; H75 2.84 6.08 17.81; H76 4.16 6.74 20.69", "the path's end": "Ge37 2.01 8.08 14.06; Ge39 4.00 4.62 14.06; Ge40 6.00 8.08 14.06; Ge46 4.01 6.92 14.84; Ge72 3.99 6.93 18.45; H73 5.28 6.30 17.95; H74 3.89 8.36 17.94; H75 2.80 6.13 17.93; H76 3.98 6.93 19.97"}, "run_times": ["relaxations with the learned potential PET-MAD and D3(BJ) (75 atoms): 31 s on 8 vCPUs (AMD EPYC).", "r²SCAN+rVV10 relaxation, with the learned potential PET-MAD choosing the steps, 7 runs (71 to 76 atoms): 72 to 775 s each on 16 vCPUs (AMD EPYC, Intel Xeon).", "r²SCAN+rVV10 single point, with a search for lower electronic states, 9 runs (71 to 76 atoms): 89 to 826 s each on 16 vCPUs (AMD EPYC, Intel Xeon).", "search for the step's paths with the learned potential PET-MAD and D3(BJ) (76 atoms): 218 s on 16 vCPUs (AMD EPYC).", "starts for a second search with the learned potential PET-MAD and D3(BJ) (76 atoms): 78 s on 8 vCPUs (Intel Xeon).", "searches for saddles and their ends with a learned potential, and not DFT (76 atoms): 15 s on one shared H100.", "single points on a second search's paths with the learned potential PET-MAD and D3(BJ) (76 atoms): 36 s on 4 vCPUs (AMD EPYC).", "r²SCAN+rVV10 relaxation of a molecule in the DFT code, with the learned potential PET-MAD choosing the steps, 3 runs (1 to 5 atoms): 20 to 36 s each on 8 vCPUs (AMD EPYC).", "r²SCAN+rVV10 single point of a molecule in the DFT code, with a search for lower electronic states, 3 runs (1 to 5 atoms): 17 to 39 s each on 8 vCPUs (AMD EPYC).", "r²SCAN+rVV10 search for saddles and their ends in the DFT code, with the learned potential PET-MAD choosing the steps (76 atoms): 1,894 s on 16 vCPUs (Intel Xeon).", "search for the lowest product with the learned potential PET-MAD and D3(BJ) (76 atoms): 59 s on 16 vCPUs (AMD EPYC).", "first guesses at the step's saddles with the learned potential PET-MAD and D3(BJ) (76 atoms): 72 s on 16 vCPUs (Intel Xeon).", "relaxations with a learned potential, and not DFT (71 atoms): 2 s on one shared H100.", "checks of the proposed structures with the learned potential PET-MAD and D3(BJ) (76 atoms): 41 s on 8 vCPUs (AMD EPYC).", "rev-vdW-DF2 single point of a molecule in the DFT code, with a search for lower electronic states, 2 runs (1 to 5 atoms): 11 to 13 s each on 8 vCPUs (AMD EPYC).", "RPBE single point of a molecule in the DFT code, with a search for lower electronic states, 2 runs (1 to 5 atoms): 7 to 8 s each on 8 vCPUs (AMD EPYC).", "HSE06-D3(BJ) single point of a molecule in the DFT code, with a search for lower electronic states, 2 runs (1 to 5 atoms): 8 to 16 s each on 8 vCPUs (AMD EPYC).", "rev-vdW-DF2 single point, with a search for lower electronic states (75 atoms): 162 s on 16 vCPUs (Intel Xeon).", "RPBE single point, with a search for lower electronic states (75 atoms): 77 s on 16 vCPUs (AMD EPYC).", "HSE06-D3(BJ) single point, with a search for lower electronic states (75 atoms): 21 s on one H100.", "rev-vdW-DF2 single points on 2 structures in the DFT code, with a search for lower electronic states (76 atoms): 640 s on 16 vCPUs (Intel Xeon).", "RPBE single points on 2 structures in the DFT code, with a search for lower electronic states (76 atoms): 842 s on 16 vCPUs (Intel Xeon).", "HSE06-D3(BJ) single points on 2 structures in the DFT code, with a search for lower electronic states (76 atoms): 40 s on one H100.", "r²SCAN+rVV10 force constants by finite differences in the DFT code, 3 runs (71 to 76 atoms): 637 to 2,671 s each on 16 vCPUs (AMD EPYC, AMD EPYC 9755, Intel Xeon).", "r²SCAN+rVV10 force constants by finite differences in the DFT code, 2 runs (1 to 5 atoms): 29 to 58 s each on 8 vCPUs (AMD EPYC).", "single points of a molecule or a capped cluster in HSE06-D3(BJ), ωB97M-V, r²SCAN+rVV10, in a triple-zeta basis, in the DFT code, 5 runs (1 to 18 atoms): 4 to 38 s each on 8 vCPUs (AMD EPYC).", "CCSD(T) of a molecule or a capped cluster in a triple-zeta basis, with MP2 in a quadruple-zeta one, in the DFT code, 3 runs (13 to 18 atoms): 142 to 331 s each on 16 vCPUs (AMD EPYC, Intel Xeon).", "CCSD(T) of a molecule or a capped cluster in a triple-zeta basis, with MP2 in a quadruple-zeta one, in the DFT code, 2 runs (1 to 5 atoms): 3 to 8 s each on 8 vCPUs (AMD EPYC)."]}